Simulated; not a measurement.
{"reaction": "Cu(hfac)2(C2H4) → Cu(hfac)2 + C2H4", "what": "Loss of C2H4 from (ethylene)bis(hexafluoroacetylacetonato)copper as a neutral molecule, in the gas", "ligands": {"hfac": "hexafluoroacetylacetonato", "C2H4": "ethylene"}, "about": "Each species is calculated as one uncharged molecule in vacuum, in its lowest form found, whatever its form in a real solid, liquid or vapour. Molecules are chosen to fill series, and some have never been made.", "series": ["Loss of L from Cu(hfac)2L as a neutral molecule, in the gas"], "method": {"program": "The DFT code, in Gaussian basis sets, with all electrons and scalar relativity (X2C).", "structures": "Shapes, conformers and spins were searched with the learned potential OrbMol-v2. The lowest few of each spin were then relaxed in PBE0-D3(BJ), which also gave the harmonic vibrations. That used x2c-TZVPPall on C and H, and the energies' basis on other atoms.", "energies": "Single points on those structures, each with a search for lower electronic states, in x2c-TZVPPall (quadruple zeta from K on) with added diffuse functions, and with no counterpoise correction. Open shells are unrestricted, and so is a singlet where that lowers it. Each species has the spin that is lowest in ωB97M-V, which is the main method. ωB97M(2) is a double hybrid. Its second-order term can fail badly for a partly filled d shell, above all in the first row.", "thermal_terms": "An ideal gas at 1 bar, of rigid rotors with PBE0-D3(BJ)'s unscaled harmonic vibrations. The entropy of modes under about 100 cm⁻¹ is damped by Grimme's formula. Only one conformer counts, so entropies and free energies of floppy molecules are rough. All the methods share these terms, and the spin–orbit shift.", "charges_and_bond_orders": "Intrinsic charges and spin populations come from the DFT code's own form of intrinsic atomic orbitals, and bond orders are Wiberg–Mayer indices in similar orbitals.", "spin_orbit_coupling": "Only degenerate radicals' first-order lowering is counted, from their PBE0 orbitals, or for a free atom from the DFT code's built-in PBE atom."}, "check_against_measurements": "On 25 measured binding enthalpies of neutral ligands (mostly CO on transition metals, and amines and ethers on group 13), ωB97M-V is off by a mean of 13 kJ/mol (12%), and misses the marks that were set beforehand. Its changes between like molecules are 52% off, and 23 of the 27 clear ones have the right sign. The other methods' mean errors are PBE0-D3(BJ) 14% (a miss), r²SCAN-D4 17% (a miss), ωB97M(2) 27% (a miss), CCSD(T) 9.9% on 18. CCSD(T)'s leaves out 2 cases with a free Cu atom or opposed spins, withheld by a rule made after this check showed that such values can be far off.", "check_of_the_search": "Of 139 random reactions that were searched again, with 2.5 times the effort and other random starts, 0 of 263 species and 2 of 32 saddles came out over 4 kJ/mol lower. The largest fall in a barrier was 41 kJ/mol (13%). The reaction enthalpies moved by a mean of 0.1 kJ/mol (0.04%). That leaves out 1 whose repeat hadn't ended.", "products_less_reactants": {"enthalpy_at_298_K_kJ_per_mol": {"ωB97M-V": 28.5, "PBE0-D3(BJ)": 26.2, "r²SCAN-D4": 27.0, "ωB97M(2)": 26.7}, "agreement": "The 4 values agree on its sign. They span 2 kJ/mol, or 8% of ωB97M-V's.", "its_parts_kJ_per_mol": {"ωB97M-V electronic energy": 33.8, "spin–orbit shift": 0.0, "PBE0-D3(BJ) zero-point energy": -3.3, "heating to 298 K": -2.0}, "PBE0-D3(BJ)_entropy_at_298_K_J_per_mol_K": 124, "ωB97M-V_Gibbs_energy_at_1_bar_kJ_per_mol": {"298 K": -9, "500 K": -36, "700 K": -64}, "D3(BJ)_dispersion's_part_of_PBE0's_value_kJ_per_mol": 19.4}, "the_broken_bond_in_PBE0-D3(BJ)": {"ligand": "C2H4", "binds": "not bonded to the centre", "distances_Å": {"Cu–C": [2.869, 2.87]}, "sum_of_those_bonds'_orders": 0.06, "ligand's_intrinsic_charge_e": 0.01, "ligand's_Bader_charge_e": 0.05, "electronic_energy_to_part_the_unrelaxed_fragments_kJ_per_mol": 35, "their_relaxation_afterwards_kJ_per_mol": {"the rest": -3, "the ligand": 0}}, "ceilings_on_the_rate": {"method": "A rough ceiling, as no path was searched: the equilibrium constant, times the rate at which the two products would rejoin if every collision of hard spheres 5 Å across did so, and at most kT/h. A barrier to rejoining, a change of spin or the need to line up makes the real rate lower, perhaps by powers of ten. It's the forward rate alone, in the high-pressure limit, so a small molecule at a reactor's pressure can be far slower, and a surface far faster. The rates aren't checked against measurements, and an error of 10 kJ/mol changes one 8-fold at 300 °C. The methods share their entropies, whose error can be tenfold too, and isn't in the spread.", "200 °C": "In every method it's at the cap that kT/h sets, 10^13.0 per s, so the energies don't limit it.", "300 °C": "In every method it's at the cap that kT/h sets, 10^13.1 per s, so the energies don't limit it.", "400 °C": "In every method it's at the cap that kT/h sets, 10^13.1 per s, so the energies don't limit it."}, "species": [{"species": "Cu(hfac)2(C2H4)", "name": "(ethylene)bis(hexafluoroacetylacetonato)copper", "formula": "C12H6CuF12O4", "spin": "doublet", "⟨S²⟩_in_ωB97M-V": 0.752, "starts_relaxed": {"by the learned potential": 56, "by DFT, until clearly higher": 3}, "in_PBE0-D3(BJ)": {"bonds_to_the_centre": [{"ligand": "hfac", "count": 2, "binds": "by 2 of its 2 possible donor atoms", "distances_Å": {"Cu–O": [1.922, 1.926]}, "sum_of_those_bonds'_orders": 0.55, "ligand's_intrinsic_charge_e": -0.66}, {"ligand": "C2H4", "count": 1, "binds": "not bonded to the centre", "distances_Å": {"Cu–C": [2.869, 2.87]}, "sum_of_those_bonds'_orders": 0.06, "ligand's_intrinsic_charge_e": 0.01}], "angles_degrees": {"O–Cu–O": [88, 92, 170, 179]}, "centre's_charge_e": {"intrinsic": 1.31, "Bader": 1.28}, "centre's_intrinsic_spin_population": 0.7, "dipole_moment_D": 1.02, "highest_filled_level_eV": -8.01, "orbital_gap_eV": 4.76, "zero_point_energy_kJ_per_mol": 493.8, "entropy_at_298_K_J_per_mol_K": 809, "strongest_harmonic_infrared_bands_[cm⁻¹,km/mol]": [[1207, 987], [1240, 1042], [1279, 939], [1552, 399], [1701, 873]], "atoms_Å": "Cu 0.000 0.000 0.000; F -0.079 3.718 -2.667; C 0.043 3.982 -1.366; F -0.686 5.065 -1.096; F 1.316 4.268 -1.113; C -0.401 2.758 -0.547; O 0.301 1.744 -0.759; C -1.493 2.880 0.306; C -1.907 1.802 1.081; C -3.105 1.984 2.028; F -4.086 1.154 1.675; F -2.749 1.704 3.278; F -3.588 3.226 2.003; O -1.426 0.647 1.115; H -2.005 3.823 0.386; F 3.990 -1.173 -1.976; C 2.989 -2.030 -2.152; F 3.489 -3.265 -2.112; F 2.477 -1.833 -3.367; C 1.901 -1.803 -1.089; O 1.444 -0.638 -1.097; C 1.538 -2.860 -0.262; C 0.573 -2.686 0.724; C 0.220 -3.873 1.636; F 0.399 -3.542 2.912; F -1.059 -4.205 1.464; F 0.962 -4.950 1.379; O -0.086 -1.655 0.983; H 2.026 -3.813 -0.369; C -1.810 -0.182 -2.219; C -1.883 -1.385 -1.664; H -2.479 0.618 -1.923; H -1.091 0.045 -2.997; H -2.603 -1.613 -0.887; H -1.230 -2.193 -1.978"}}, {"species": "Cu(hfac)2", "name": "bis(hexafluoroacetylacetonato)copper", "formula": "C10H2CuF12O4", "spin": "doublet", "⟨S²⟩_in_ωB97M-V": 0.752, "starts_relaxed": {"by the learned potential": 32, "by DFT, until clearly higher": 3}, "in_PBE0-D3(BJ)": {"bonds_to_the_centre": [{"ligand": "hfac", "count": 2, "binds": "by 2 of its 2 possible donor atoms", "distances_Å": {"Cu–O": [1.911, 1.911]}, "sum_of_those_bonds'_orders": 0.57, "ligand's_intrinsic_charge_e": -0.65}], "angles_degrees": {"O–Cu–O": [88, 92, 180]}, "centre's_charge_e": {"intrinsic": 1.3, "Bader": 1.28}, "centre's_intrinsic_spin_population": 0.69, "dipole_moment_D": 0.0, "highest_filled_level_eV": -8.12, "orbital_gap_eV": 4.75, "zero_point_energy_kJ_per_mol": 356.3, "entropy_at_298_K_J_per_mol_K": 715, "strongest_harmonic_infrared_bands_[cm⁻¹,km/mol]": [[1210, 984], [1241, 1064], [1278, 992], [1544, 457], [1695, 914]], "atoms_Å": "Cu 0.000 0.000 0.000; F -4.083 0.691 1.952; C -4.118 0.530 0.632; F -5.036 1.362 0.139; F -4.506 -0.715 0.370; C -2.723 0.782 0.035; O -1.848 0.007 0.487; C -2.563 1.794 -0.903; C -1.314 2.043 -1.458; C -1.168 3.169 -2.495; F -0.293 4.074 -2.063; F -0.723 2.670 -3.646; F -2.323 3.790 -2.732; O -0.235 1.451 -1.221; H -3.410 2.387 -1.202; F 0.293 -4.092 2.025; C 1.162 -3.189 2.472; F 2.317 -3.809 2.710; F 0.708 -2.704 3.625; C 1.311 -2.052 1.448; O 0.232 -1.460 1.210; C 2.563 -1.794 0.903; C 2.726 -0.773 -0.025; C 4.124 -0.511 -0.609; F 5.040 -1.346 -0.119; F 4.507 0.732 -0.328; F 4.098 -0.655 -1.931; O 1.851 0.003 -0.475; H 3.410 -2.388 1.201"}}, {"species": "C2H4", "name": "ethylene", "formula": "C2H4", "smiles": "C=C", "spin": "singlet"}], "notes_on_the_results": {"remarks": ["In the lowest form found, C2H4 is only loosely held, over 1.3 times the sum of the covalent radii from the centre."]}, "run_times": ["search over shapes, conformers and spins, with the learned potential OrbMol-v2, 3 runs (6 to 35 atoms): 14 to 692 s each on 4 vCPUs (AMD EPYC).", "PBE0-D3(BJ) relaxations and vibrations, in the DFT code (35 atoms): 2,415 s on 32 vCPUs (AMD EPYC).", "single points in four functionals, with PBE0's charges and bond orders, in the DFT code (35 atoms): 560 s on 32 vCPUs (AMD EPYC).", "PBE0-D3(BJ) relaxations and vibrations, in the DFT code (29 atoms): 4,206 s on 16 vCPUs (AMD EPYC).", "single points in four functionals, with PBE0's charges and bond orders, in the DFT code (29 atoms): 487 s on 16 vCPUs (AMD EPYC).", "PBE0-D3(BJ) relaxations and vibrations, in the DFT code (6 atoms): 10 s on 4 vCPUs (AMD EPYC).", "single points in four functionals, with PBE0's charges and bond orders, in the DFT code (6 atoms): 17 s on 4 vCPUs (AMD EPYC).", "PBE0-D3(BJ) single points of the two unrelaxed fragments, in the DFT code (29 atoms): 62 s on 16 vCPUs (AMD EPYC)."]}